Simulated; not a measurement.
{"reaction": "BiMe3 + HF → BiMe2F + CH4", "what": "Exchange of Me in trimethylbismuth with HF, in the gas", "ligands": {"Me": "methyl"}, "about": "Each species is calculated as one uncharged molecule in vacuum, in its lowest form found, whatever its form in a real solid, liquid or vapour. Molecules are chosen to fill series, and some have never been made.", "series": ["Exchange of Me in MMe3 with HF, in the gas", "Exchange of X in BiX3 with HF, in the gas", "Exchange of Me in BiMe3 with a co-reactant, in the gas"], "method": {"program": "The DFT code, in Gaussian basis sets, with all electrons and scalar relativity (X2C).", "structures": "Shapes, conformers and spins were searched with the learned potential OrbMol-v2. The lowest few of each spin were then relaxed in PBE0-D3(BJ), which also gave the harmonic vibrations. That used x2c-TZVPPall on C and H, and the energies' basis on other atoms.", "energies": "Single points on those structures, each with a search for lower electronic states, in x2c-TZVPPall (quadruple zeta from K on) with added diffuse functions, and with no counterpoise correction. Open shells are unrestricted, and so is a singlet where that lowers it. Each species has the spin that is lowest in ωB97M-V, which is the main method. ωB97M(2) is a double hybrid.", "CCSD(T)": "On restricted Hartree–Fock orbitals, in x2c-TZVPPall, plus MP2's change on going to x2c-QZVPPall with added diffuse functions. Hf to Hg instead have cc-pwCVTZ-PP and cc-pwCVQZ-PP, with core potentials. The valence is correlated, with any shells just under it, and the rest is frozen. It isn't extrapolated to a complete basis.", "thermal_terms": "An ideal gas at 1 bar, of rigid rotors with PBE0-D3(BJ)'s unscaled harmonic vibrations. The entropy of modes under about 100 cm⁻¹ is damped by Grimme's formula. Only one conformer counts, so entropies and free energies of floppy molecules are rough. All the methods share these terms, and the spin–orbit shift.", "charges_and_bond_orders": "Intrinsic charges and spin populations come from the DFT code's own form of intrinsic atomic orbitals, and bond orders are Wiberg–Mayer indices in similar orbitals.", "spin_orbit_coupling": "Its shift is that of self-consistent two-component PBE0, in a triple-zeta basis with spin–orbit core potentials on heavy atoms. A light degenerate radical has its first-order lowering instead, and a free F, Cl or Br atom has its hydride's shift plus that lowering (an atom's from the DFT code's built-in PBE atom)."}, "check_against_measurements": "This reaction counts as unchecked, as the check had too few cases like it. On 30 measured exchange enthalpies (nearly all the mean, per ligand, of replacing all of a centre's halides, methyls or hydrides with HF or water), ωB97M-V is off by a mean of 5 kJ/mol (11%), and passes the marks that were set beforehand.", "check_of_the_search": "Of 139 random reactions that were searched again, with 2.5 times the effort and other random starts, 0 of 263 species and 2 of 32 saddles came out over 4 kJ/mol lower. The largest fall in a barrier was 41 kJ/mol (13%). The reaction enthalpies moved by a mean of 0.1 kJ/mol (0.04%). That leaves out 1 whose repeat hadn't ended.", "products_less_reactants": {"enthalpy_at_298_K_kJ_per_mol": {"ωB97M-V": -82.9, "PBE0-D3(BJ)": -75.5, "r²SCAN-D4": -91.1, "ωB97M(2)": -80.8, "CCSD(T)": -70.0}, "agreement": "The 5 values agree on its sign. They span 21 kJ/mol, or 25% of ωB97M-V's.", "its_parts_kJ_per_mol": {"ωB97M-V electronic energy": -85.5, "spin–orbit shift": 1.2, "PBE0-D3(BJ) zero-point energy": 2.5, "heating to 298 K": -1.1}, "PBE0-D3(BJ)_entropy_at_298_K_J_per_mol_K": 6, "ωB97M-V_Gibbs_energy_at_1_bar_kJ_per_mol": {"298 K": -85, "500 K": -85, "700 K": -85}, "D3(BJ)_dispersion's_part_of_PBE0's_value_kJ_per_mol": 5.3}, "barrier": {"path": "One step, in the reactant's spin, in which one molecule of the co-reactant binds to the centre, and passes a hydrogen to the leaving ligand's donor atom. No other mechanism was searched, and one may be faster. Any complex of the two reactants isn't calculated here. Where a Lewis acid meets a base such as NH3 or H2O, the barrier from their complex can be higher by 100 kJ/mol or more.", "search": "It's the lowest found in 16 tries with the learned potential OrbMol-v2, refined in PBE0-D3(BJ). Only the potential's own saddle, which lies close by, was followed downhill to both sides.", "check_against_measurements": "This kind of step is unchecked, as the check had no such case. A check on 9 measured activation energies (of β-hydride elimination from alkyls of B, Al and Ga, and of the decay of SiH4, Si2H6 and GeH4) missed its marks, as only 5 gave a saddle in PBE0. With ωB97M-V added for such saddles, 9 of the same cases give one, and ωB97M-V is off by a mean of 10 kJ/mol (6.3%), and most on Si2H6, whose saddle lies under its products. Its changes between like molecules are 83% off, and too few are clear for a verdict.", "from_the_separate_reactants_to_the_saddle_without_tunnelling": {"enthalpy_at_298_K_kJ_per_mol": {"ωB97M-V": 95.3, "PBE0-D3(BJ)": 90.6, "r²SCAN-D4": 75.3, "ωB97M(2)": 102.9, "CCSD(T)": 112.2}, "agreement": "The 5 values agree on its sign. They span 37 kJ/mol, or 39% of ωB97M-V's.", "its_parts_kJ_per_mol": {"ωB97M-V electronic energy": 106.2, "spin–orbit shift": -2.0, "PBE0-D3(BJ) zero-point energy": -4.0, "heating to 298 K": -4.9}, "PBE0-D3(BJ)_entropy_at_298_K_J_per_mol_K": -132, "ωB97M-V_Gibbs_energy_at_1_bar_kJ_per_mol": {"298 K": 135, "500 K": 162, "700 K": 188}, "D3(BJ)_dispersion's_part_of_PBE0's_value_kJ_per_mol": -5.3}, "saddle_in_PBE0-D3(BJ)": {"imaginary_wavenumber_cm⁻¹": 1058, "breaking": [{"bond": "F–H", "length_Å": 1.253, "order": 0.28}, {"bond": "Bi–C", "length_Å": 2.593, "order": 0.37}], "forming": [{"bond": "C–H", "length_Å": 1.303, "order": 0.5}, {"bond": "Bi–F", "length_Å": 2.421, "order": 0.2}], "moving_hydrogen's_intrinsic_charge_e": 0.32, "centre's_intrinsic_charge_e": 1.06, "atoms_Å": "Bi 0.000 0.000 0.000; C -1.311 -0.845 1.589; H -0.700 -1.491 2.217; H -2.099 -1.428 1.120; H -1.719 -0.030 2.187; C 1.181 1.139 1.570; H 0.576 2.006 1.849; H 2.134 1.483 1.169; H 1.347 0.522 2.451; C 2.114 -1.489 0.196; H 2.212 -1.473 1.278; H 2.549 -2.423 -0.178; H 2.692 -0.681 -0.250; F -0.117 -2.300 -0.748; H 0.991 -1.936 -0.291"}}, "rates": {"method": "Transition-state theory for this one path, with no tunnelling or recrossing, for a free precursor molecule in 100 Pa of the co-reactant. It's capped where the step or its reverse would outrun the collisions of hard spheres 5 Å across. Where the two bind by over about 90 kJ/mol, most of the precursor can be held as their complex, and reacts more slowly than this. It's the forward rate alone, in the high-pressure limit, so a small molecule at a reactor's pressure can be far slower, and a surface far faster. The rates aren't checked against measurements, and an error of 10 kJ/mol changes one 8-fold at 300 °C. The methods share their entropies, whose error can be tenfold too, and isn't in the spread.", "200 °C": {"log10_of_the_rate_per_s": {"ωB97M-V": -7.5, "PBE0-D3(BJ)": -6.9, "r²SCAN-D4": -5.2, "ωB97M(2)": -8.3, "CCSD(T)": -9.3}, "spread_across_methods_in_powers_of_ten": 4.1, "in_ωB97M-V": {"set_by": "the saddle", "ΔH_kJ_per_mol": 95, "log10_of_the_prefactor_of_exp(−ΔH/RT)_per_s": 3.0}}, "300 °C": {"log10_of_the_rate_per_s": {"ωB97M-V": -5.5, "PBE0-D3(BJ)": -5.1, "r²SCAN-D4": -3.7, "ωB97M(2)": -6.2, "CCSD(T)": -7.1}, "spread_across_methods_in_powers_of_ten": 3.4, "in_ωB97M-V": {"set_by": "the saddle", "ΔH_kJ_per_mol": 95, "log10_of_the_prefactor_of_exp(−ΔH/RT)_per_s": 3.1}}, "400 °C": {"log10_of_the_rate_per_s": {"ωB97M-V": -4.2, "PBE0-D3(BJ)": -3.8, "r²SCAN-D4": -2.6, "ωB97M(2)": -4.8, "CCSD(T)": -5.5}, "spread_across_methods_in_powers_of_ten": 2.9, "in_ωB97M-V": {"set_by": "the saddle", "ΔH_kJ_per_mol": 95, "log10_of_the_prefactor_of_exp(−ΔH/RT)_per_s": 3.2}}}, "species": [{"species": "BiMe3", "name": "trimethylbismuth", "formula": "C3H9Bi", "spin": "singlet", "starts_relaxed": {"by the learned potential": 16, "by DFT, until clearly higher": 1}, "in_PBE0-D3(BJ)": {"bonds_to_the_centre": [{"ligand": "Me", "count": 3, "distances_Å": {"Bi–C": 2.25}, "bond_order": 0.95, "relaxed_force_constant_N_per_m": 184, "ligand's_intrinsic_charge_e": -0.24}], "angles_degrees": {"C–Bi–C": [93]}, "centre's_charge_e": {"intrinsic": 0.73, "Bader": 0.95}, "dipole_moment_D": 0.17, "highest_filled_level_eV": -6.57, "orbital_gap_eV": 6.4, "zero_point_energy_kJ_per_mol": 281.8, "entropy_at_298_K_J_per_mol_K": 369, "strongest_harmonic_infrared_bands_[cm⁻¹,km/mol]": [[480, 63], [793, 44], [1452, 20], [3060, 51], [3165, 46]], "atoms_Å": "Bi 0.000 0.000 0.000; C -1.318 -0.946 1.559; H -0.726 -1.134 2.454; H -1.716 -1.884 1.177; H -2.142 -0.273 1.796; C 0.894 1.454 1.467; H 0.165 2.229 1.701; H 1.780 1.912 1.029; H 1.167 0.918 2.375; C 1.645 -1.505 0.310; H 1.820 -1.622 1.378; H 1.349 -2.460 -0.122; H 2.554 -1.155 -0.178"}}, {"species": "HF", "name": "hydrogen fluoride", "formula": "HF", "smiles": "F", "spin": "singlet"}, {"species": "BiMe2F", "name": "fluorodimethylbismuth", "formula": "C2H6BiF", "spin": "singlet", "starts_relaxed": {"by the learned potential": 16, "by DFT, until clearly higher": 1}, "in_PBE0-D3(BJ)": {"bonds_to_the_centre": [{"ligand": "Me", "count": 2, "distances_Å": {"Bi–C": 2.236}, "bond_order": 0.94, "relaxed_force_constant_N_per_m": 188, "ligand's_intrinsic_charge_e": -0.24}, {"ligand": "F", "count": 1, "distances_Å": {"Bi–F": 2.032}, "bond_order": 0.59, "relaxed_force_constant_N_per_m": 296, "ligand's_intrinsic_charge_e": -0.63}], "angles_degrees": {"C–Bi–C": [92], "C–Bi–F": [93]}, "centre's_charge_e": {"intrinsic": 1.1, "Bader": 1.32}, "dipole_moment_D": 3.34, "highest_filled_level_eV": -7.18, "orbital_gap_eV": 6.03, "zero_point_energy_kJ_per_mol": 191.7, "entropy_at_298_K_J_per_mol_K": 362, "strongest_harmonic_infrared_bands_[cm⁻¹,km/mol]": [[486, 53], [539, 79], [803, 14], [1456, 14], [3060, 17]], "atoms_Å": "Bi 0.000 0.000 0.000; C -1.889 0.464 1.102; H -1.702 0.287 2.160; H -2.693 -0.180 0.752; H -2.156 1.509 0.941; C 1.214 1.316 1.339; H 1.048 0.978 2.361; H 0.883 2.349 1.231; H 2.270 1.239 1.086; F 0.368 -1.652 1.125"}}, {"species": "CH4", "name": "methane", "formula": "CH4", "smiles": "C", "spin": "singlet"}], "run_times": ["search over shapes, conformers and spins, with the learned potential OrbMol-v2, 4 runs (2 to 13 atoms): 10 to 46 s each on 4 vCPUs (AMD EPYC).", "PBE0-D3(BJ) relaxations and vibrations, in the DFT code (13 atoms): 54 s on 8 vCPUs (AMD EPYC).", "single points in four functionals, with PBE0's charges and bond orders, in the DFT code, 2 runs (13 to 15 atoms): 56 to 90 s each on 8 vCPUs (AMD EPYC).", "PBE0-D3(BJ) relaxations and vibrations, in the DFT code, 3 runs (2 to 10 atoms): 4 to 139 s each on 4 vCPUs (AMD EPYC).", "single points in four functionals, with PBE0's charges and bond orders, in the DFT code, 3 runs (2 to 10 atoms): 9 to 94 s each on 4 vCPUs (AMD EPYC).", "PBE0 single points without and with spin–orbit coupling, in the DFT code, 5 runs (2 to 15 atoms): 3 to 10 s each on 4 vCPUs (AMD EPYC).", "CCSD(T) in a triple-zeta basis, and MP2 in a quadruple-zeta one, in the DFT code, 3 runs (10 to 15 atoms): 32 to 87 s each on 16 vCPUs (AMD EPYC).", "CCSD(T) in a triple-zeta basis, and MP2 in a quadruple-zeta one, in the DFT code, 2 runs (2 to 5 atoms): 3 to 5 s each on 4 vCPUs (AMD EPYC).", "search for the saddle point, with the learned potential OrbMol-v2 (15 atoms): 229 s on 4 vCPUs (AMD EPYC).", "PBE0-D3(BJ) saddle search and vibrations, in the DFT code (15 atoms): 132 s on 8 vCPUs (AMD EPYC)."]}